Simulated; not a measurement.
{"formula": "Hf2(CN2)N2", "space_group": "P-3m1", "property": "Raman spectrum", "method": {"name": "harmonic modes at Γ, from force constants, Born charges and Raman tensors by perturbation theory in r²SCAN, with Placzek's formula for a powder's areas at 532 nm and 300 K, off resonance", "program": "The DFT code, with our own scripts for the modes, their symmetries and their areas", "known_error": "In our tests on 40 insulators, half of 110 measured Raman lines were met within 1.4%, and nine in ten within 7%; the line of largest area was the one that is measured strongest in 8 of 10 crystals (whose spectra we took from memory), and no efficiency was set against a measured one."}, "notes": ["Strongest means of largest area. Widths aren't calculated, and a narrow line may stand taller.", "Only a few kinds of bond are examined in naming a mode's motion, so it may also stretch others.", "The values leave out spin–orbit coupling.", "The remaining notes are on the crystal's structure and ground state.", "The gap in r²SCAN is typically 20 to 30% too narrow, by our tests."], "values": {"lines_allowed_by_symmetry": 6, "strongest_line_cm-1": 191, "strongest_line_percent_of_area": 38, "strongest_line_efficiency_1e-9_per_cm_per_sr": 1000, "total_efficiency_1e-9_per_cm_per_sr": 2700, "lines": [{"frequency_cm-1": 116, "symmetry": "Eg", "area_percent_of_strongest": 29, "kinetic_energy_and_motion": "Hf 94%"}, {"frequency_cm-1": 191, "symmetry": "Eg", "area_percent_of_strongest": 100, "kinetic_energy_and_motion": "N 96%; turns CN₂ groups"}, {"frequency_cm-1": 205, "symmetry": "A1g", "area_percent_of_strongest": 27, "kinetic_energy_and_motion": "Hf 100%"}, {"frequency_cm-1": 615, "symmetry": "A1g", "area_percent_of_strongest": 6, "kinetic_energy_and_motion": "N 100%; stretches Hf–N"}, {"frequency_cm-1": 668, "symmetry": "Eg", "area_percent_of_strongest": 53, "kinetic_energy_and_motion": "N 98%; stretches Hf–N"}, {"frequency_cm-1": 1332, "symmetry": "A1g", "area_percent_of_strongest": 47, "kinetic_energy_and_motion": "N 100%; stretches C–N symmetrically"}], "optical_modes_by_where_symmetry_allows_them": {"Raman": "3A1g + 3Eg", "infrared": "3A2u + 3Eu"}, "mean_electronic_permittivity": 5.95}, "structure": {"cell": {"a": 3.515, "c": 8.04}, "sites": [["Hf", "2d", "1/3", "2/3", 0.3358], ["C", "1a", 0, 0, 0], ["N", "2c", 0, 0, 0.1524], ["N", "2d", "1/3", "2/3", 0.6057]], "relaxed_in": "r²SCAN", "starting_structure": "a calculated one, made by putting other elements into a structure from the Materials Project or the Crystallography Open Database and relaxing it with the learned potential PET-OMat"}, "ground_state": {"method": "r²SCAN", "program": "dft", "energy_above_hull_meV_per_atom": 0, "magnetic_order": "none"}, "notes_on_the_results": {"notes": ["For the three strongest lines, the sites with at least 15% of the kinetic energy are: N1 (96%) in the Eg line at 191 cm⁻¹; N2 (97%) in the Eg line at 668 cm⁻¹; N1 (100%) in the A1g line at 1332 cm⁻¹. An element's sites are numbered in the structure's order.", "A separate calculation of its harmonic spectrum, by frozen waves, found no imaginary mode at its own wavevectors."]}, "run_times": {"this_property": ["r²SCAN DFPT Γ-point phonons, permittivity and Born charges with their ground state (7 atoms, 144 k-points, further k-points of its own for the field's response): 16 s on 16 vCPUs (AMD EPYC).", "r²SCAN DFPT Raman tensors and χ⁽²⁾ with their ground state (7 atoms, 50 k-points, 324-point k-mesh for the density and further k-points of its own for the field's response): 18 s on 16 vCPUs (AMD EPYC).", "Together these used 9.1 vCPU-minutes."]}}